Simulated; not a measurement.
{"formula": "Cu2Cr2O7", "space_group": "C2/c", "property": "magnetic ordering temperature, exchange couplings and magnons", "method": {"name": "r²SCAN linear response, with a classical Monte Carlo", "program": "The DFT code and UppASD 6.0.2", "known_error": "On insulators it came within a fifth of the measured ordering temperature for 10 of 16 in our first test, but within a quarter for only 3 of 11 in a second, where it gave 0.5 to 5 times the measured one."}, "notes": ["The spins are turned slightly, with all the electrons free to relax, and the energy is mapped on E = −Σ J e·e over pairs of unit vectors, so a positive J favours parallel spins.", "The response is on a k-mesh of 324 points, with 232 empty bands and a smearing of 0.1 eV.", "The response leaves out the U with which the crystal was relaxed.", "The Curie–Weiss temperature is much rougher than an ordering temperature, and can have the wrong sign where couplings compete.", "The remaining notes are on the crystal's structure and ground state.", "In our tests on ten oxides and oxychlorides of divalent Cu, the gap in r²SCAN with a U missed measured ones by 0.4 eV on average, and was from 1.0 too narrow to 0.4 too wide.", "r²SCAN+U can choose the wrong magnetic order, or give one to a crystal that really has none."], "caution": "Some of these results are doubtful; see the notes after them.", "structure": {"cell": {"a": 7.492, "b": 8.102, "c": 10.075, "beta": 111.55}, "sites": [["Cu", "8f", 0.1916, 0.0706, 0.4893], ["Cr", "8f", 0.2298, 0.2697, 0.7875], ["O", "4e", 0, 0.6481, 0.25], ["O", "8f", 0.1225, 0.0895, 0.103], ["O", "8f", 0.2314, 0.2471, 0.368], ["O", "8f", 0.248, 0.404, 0.1272]], "relaxed_in": "r²SCAN+U (U = 3 eV on Cu and 1 eV on Cr)", "starting_structure": "a guess, made by putting other elements into another crystal's structure, and relaxing or resizing it with learned potentials"}, "values": {"curie_temperature_K": null}, "ground_state": {"method": "r²SCAN+U", "program": "dft", "energy_above_hull_meV_per_atom": 72, "magnetic_order": "ferrimagnetic"}, "notes_on_the_results": {"notes": ["Since this calculation closes the gap, none of the figures below is given as a value.", "In this calculation it is a metal, although the ground state has a gap, so what follows are a metal's couplings and may be far from the insulator's. Its spins are Cr 0.52 μB, within atomic spheres. The moment on Cu (0.45 μB) counts as induced, and not as a spin.", "The chief couplings in meV, each with the first atom's number of such neighbours: Cr–Cr +18.8 (1 at 3.24 Å), +3.0 (2 at 4.15 Å), +7.9 (1 at 4.19 Å), +1.8 (2 at 5.06 Å), +3.4 (1 at 5.99 Å), +8.7 (2 at 6.27 Å). They are chosen by strength, number and nearness, and the strongest left out is Cr–Cr +2.6 (1 at 5.92 Å).", "All of one atom's couplings add up to: Cr +67.0 meV. The model fades them out between 7 and 14 Å, and each sum is of the faded ones, though the chief couplings are given whole.", "In the model this order is stable against every small turn, so no spiral, canting or other order lies lower.", "In a classical Monte Carlo (UppASD) it orders at 194 K, against 259 K in mean field. Moments this small change their size as they turn, which the model leaves out, so the temperatures may be wrong by a factor of two or more. The Curie–Weiss temperature is +259 K.", "Magnons, by UppASD's linear spin-wave theory without anisotropy: their band is 400 meV wide, and no stiffness is given for the long waves, since it would rest on the net moment, and these spins don't add up to the crystal's. The higher magnons would be broadened by the electrons' spin flips.", "The remaining notes are on the crystal's structure and ground state.", "Another structure of this formula, one built by analogy in space group Fdd2, lies 10 meV per atom below the crystal."]}, "run_times": {"this_property": ["r²SCAN single point (22 atoms, 60 k-points, spin-polarised, light settings): 15 s on 16 vCPUs (AMD EPYC).", "r²SCAN single point with exchange couplings (22 atoms, 324 k-points, spin-polarised): 68 min on 32 vCPUs (AMD EPYC).", "UppASD, classical Heisenberg Monte Carlo temperature scan with the model's ground state and spin waves (4 spins and 322 couplings per cell, supercells of some thousands of spins): 31 s on 16 vCPUs (Intel Xeon).", "Together these used 36 vCPU-hours."]}}